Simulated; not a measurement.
{"fragment": "CH3C(CH2)CH2", "formula": "C4H7", "face": "Mo(110)", "about": "Part of a network of reactions for the thermal atomic layer deposition of Mo on itself. The slab was cut from the crystal at rev-vdW-DF2's lattice (a = 3.149 Å), and is 6.7 Å thick, with its lowest 50% of atoms held. In rev-vdW-DF2's tests of this slab with Cl, CO and an adatom, a finer k-mesh than the energies' moved an energy of adsorption by up to 0.03 eV (1.5%), a wider cell (where the site was the same) by 0.02 eV (0.8%), and more held layers by 0.02 eV (0.9%), where the percentages are of those energies' mean size. ", "method": "Plane-wave PAW DFT. rev-vdW-DF2 made the structures and vibrations, from starts that learned potentials proposed, and r²SCAN+rVV10, optB88-vdW and RPBE are single points on those structures. optB88-vdW is close kin to rev-vdW-DF2, so their agreement shows little, and RPBE has no dispersion, so it binds large fragments too weakly. A star marks what is adsorbed. Each fragment is alone in its cell on a clean face, where a film that grows is crowded and rough. Energies are electronic, with no zero-point energy unless they say so. The slab is Mo64, with its lowest 32 atoms held, in a cell of 1.12 nm² by 25 Å, with a dipole correction. Its k-mesh is 2×2 shifted for structures and 3×3 for energies, which are extrapolated from a Gaussian smearing of 0.2 eV. Each energy had a search for lower electronic states. rev-vdW-DF2's also tested for a magnet, and the other methods have spin only where it found one. Free molecules and solids were relaxed in rev-vdW-DF2 too, in cells and meshes of their own, and each method has one cutoff for them and the slab. Atoms count as bonded within 1.22 times the sum of their covalent radii plus 0.1 Å, and hollows of different stacking aren't told apart. Wavenumbers are with the slab held still, so by the reduced mass the stretch of a bond to one of its atoms is too low, by up to about half where that atom is much the lighter.", "search": "The learned potential PET-MAD relaxed 56 starts, which were made by docking it at random sites. It then tried 32 changes to the lowest. Another learned potential relaxed 96 more starts. DFT relaxed 2 of the proposed structures.", "known_errors": ["Against 9 binding energies of H, O and small molecules on Ru, Rh and Ir, derived from measurements, the mean absolute error was 0.33 eV (29% of the mean size) in rev-vdW-DF2, 0.49 (43%) in r²SCAN+rVV10, 0.33 (29%) in optB88-vdW and 0.29 (25%) in RPBE. In rev-vdW-DF2, all of them were too strong. RPBE's error is mostly that of NH₃ and two alkanes, which it binds too weakly or not at all. In rev-vdW-DF2, 7 differences between them of over 0.2 eV (0.61 on average) were 25% off, and 100% had the right sign. So rev-vdW-DF2 missed our pass mark (0.2 eV and 25%, with differences under 50% off and 85% right in sign). Trends between faces are barely tested. No measured case had a halogen, a precursor or a large ligand, or was on Mo or a compound.", "A random 75 early fragments were searched again, about three times as hard and from another seed. In rev-vdW-DF2 that found a state over 0.1 eV lower (3% of a mean formation energy) in 6 of them, by at most 0.8 eV. The larger ones among them had had about 50 to 65 starts on PET-MAD, where later ones have 112."], "formation_energy_eV": {"reaction": "4 CH4(g) → CH3C(CH2)CH2* + 4.5 H2(g)", "rev-vdW-DF2": 1.5, "r²SCAN+rVV10": 1.69, "optB88-vdW": 1.63, "RPBE": 3.14, "range": "1.64 eV, 82% of their mean size (0.19 eV without RPBE)", "signs": "agree"}, "in_rev-vdW-DF2": {"bonded": "C to 3 Mo; H to 1 Mo (×2); C to 1 Mo; C to 2 Mo", "bonds_to_the_slab_Å": {"C1–Mo(s)": [2.35, 2.38, 2.43], "H2–Mo(s)": [2.08], "C4–Mo(s)": [2.17], "C5–Mo(s)": [2.29, 2.45], "H7–Mo(s)": [2.1]}, "own_bonds_Å": {"C1–H2": 1.16, "C1–C4": 1.47, "C4–C5": 1.46, "C5–H7": 1.14, "C4–C8": 1.5}, "bader_charge_e": -0.91, "bader_charges_e": {"C1": -0.43, "C4": -0.13, "C5": -0.38, "C8": 0.04}, "work_function_eV": {"clean": 4.84, "with_it": 4.25}, "d_band_centre_of_the_bonded_atoms_when_clean_eV": -0.21, "largest_move_of_a_slab_atom_Å": 0.13, "wavenumbers_cm-1": "117 127 188 222 237 320 363 432 455 517 671 683 790 956 969 988 1014 1052 1129 1206 1232 1296 1347 1354 1421 1426 2373 2496 2726 2881 2904 2969 3003", "poses_and_their_eV_above_it_on_the_structures_mesh": [["C to 3 Mo; H to 1 Mo (×2); C to 1 Mo; C to 2 Mo", 0.0], ["C to 2 Mo (×2); H to 1 Mo (×2); C to 1 Mo", 0.12]], "structure_Å": "C1 0.00 0.00 1.75; H2 -0.09 -1.12 2.02; H3 -0.90 0.51 2.19; C4 1.25 0.61 2.24; C5 2.47 -0.12 1.88; H6 3.39 0.26 2.36; H7 2.40 -1.24 2.08; C8 1.25 1.68 3.30; H9 0.40 2.36 3.17; H10 1.17 1.22 4.31; H11 2.17 2.27 3.26; Mo(s) -1.33 0.92 0.01; Mo(s) -0.32 -1.68 0.03; Mo(s) 1.43 0.87 0.10; Mo(s) 2.49 -1.74 0.04"}, "run_times": ["a search for a fragment's poses with the learned potential PET-MAD (75 atoms): 162 s on 16 vCPUs (AMD EPYC).", "relaxations with a learned potential, and not DFT (75 atoms): 16 s on one shared H100.", "rev-vdW-DF2 relaxation of a slab, 3 runs (64 to 75 atoms): 29 to 87 s each on 16 vCPUs (AMD EPYC).", "rev-vdW-DF2 single point on a slab, with a search for lower electronic states, 3 runs (64 to 75 atoms): 20 to 281 s each on 16 vCPUs (AMD EPYC).", "r²SCAN+rVV10 single point on a slab, with a search for lower electronic states, 2 runs (64 to 75 atoms): 166 to 198 s each on 16 vCPUs (AMD EPYC).", "optB88-vdW single point on a slab, with a search for lower electronic states, 2 runs (64 to 75 atoms): 41 to 46 s each on 16 vCPUs (AMD EPYC).", "RPBE single point on a slab, with a search for lower electronic states, 2 runs (64 to 75 atoms): 45 to 58 s each on 16 vCPUs (AMD EPYC).", "rev-vdW-DF2 force constants of an adsorbate by finite differences in the DFT code, 2 runs (75 atoms): 389 to 416 s each on 16 vCPUs (AMD EPYC)."]}